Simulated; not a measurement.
{"series": "Ions by the loss of L from NbCl5L (L neutral), in the gas", "what_changes": "the ligand L", "about": "These values are gathered from the members' own records, and the series may have further members that aren't given here. A pair of members is compared in the methods that have both. The methods disagree on it if two put it in opposite orders, each by more than any stated margin, and it's otherwise too close to tell if one is within that margin. Signs are counted likewise. A percentage is null where the mean size is within the margin. Agreement between methods doesn't show that they're right.", "quantities": [{"quantity": "the threshold at 0 K of dissociative ionisation, in eV", "methods_and_checks": ["A threshold is the least energy that an electron has to bring for the parts at rest, with no barrier or resonance calculated, and a negative one means that the step gives out energy. Single points in PySCF, in a triple-zeta basis with diffuse functions (quadruple zeta for CCSD(T)), on ωB97X-D3(BJ) structures, with a shared spin–orbit shift and, unless the value is vertical, zero-point energy. A member may never have been made. Each ion has the lowest form that any start reached. Other isomers weren't searched for, and may lie lower. The check that follows covers only the members that are marked as within it. On 16 measured thresholds of dissociative ionisation (of halomethanes, three hydrides and three carbonyls), ωB97M-V is off by a mean of 0.25 eV (2.1%), which passes the limit of 3% that was set beforehand, as do its trends."], "members": [{"member": "e⁻ + NbCl5(C2H4) → NbCl5⁺ + C2H4 + 2 e⁻ (L = C2H4, ethylene)", "ωB97M-V": 10.45, "PBE0-D3(BJ)": 10.3, "r²SCAN-D4": 10.23, "B2GP-PLYP-D3(BJ)": 10.45}, {"member": "e⁻ + NbCl5(CO) → NbCl5⁺ + CO + 2 e⁻ (L = CO, carbonyl)", "ωB97M-V": 10.5, "PBE0-D3(BJ)": 10.42, "r²SCAN-D4": 10.39, "B2GP-PLYP-D3(BJ)": 10.53}, {"member": "e⁻ + NbCl5(PH3) → NbCl5⁺ + PH3 + 2 e⁻ (L = PH3, phosphine)", "ωB97M-V": 10.74, "PBE0-D3(BJ)": 10.67, "r²SCAN-D4": 10.53, "B2GP-PLYP-D3(BJ)": 10.84, "CCSD(T)": 10.81}, {"member": "e⁻ + NbCl5(PMe3) → NbCl5⁺ + PMe3 + 2 e⁻ (L = PMe3, trimethylphosphine)", "ωB97M-V": 11.52, "PBE0-D3(BJ)": 11.44, "r²SCAN-D4": 11.28, "B2GP-PLYP-D3(BJ)": 11.64}, {"member": "e⁻ + NbCl5(AsH3) → NbCl5⁺ + AsH3 + 2 e⁻ (L = AsH3, arsine)", "ωB97M-V": 10.61, "PBE0-D3(BJ)": 10.51, "r²SCAN-D4": 10.37, "B2GP-PLYP-D3(BJ)": 10.74, "CCSD(T)": 10.65}, {"member": "e⁻ + NbCl5(NH3) → NbCl5⁺ + NH3 + 2 e⁻ (L = NH3, ammine)", "ωB97M-V": 11.29, "PBE0-D3(BJ)": 11.11, "r²SCAN-D4": 11.06, "B2GP-PLYP-D3(BJ)": 11.25, "CCSD(T)": 11.33}, {"member": "e⁻ + NbCl5(NHMe2) → NbCl5⁺ + HNMe2 + 2 e⁻ (L = NHMe2, dimethylamine)", "ωB97M-V": 11.42, "PBE0-D3(BJ)": 11.2, "r²SCAN-D4": 11.14, "B2GP-PLYP-D3(BJ)": 11.43}, {"member": "e⁻ + NbCl5(NMe3) → NbCl5⁺ + NMe3 + 2 e⁻ (L = NMe3, trimethylamine)", "ωB97M-V": 11.17, "PBE0-D3(BJ)": 10.93, "r²SCAN-D4": 10.87, "B2GP-PLYP-D3(BJ)": 11.21}, {"member": "e⁻ + NbCl5(py) → NbCl5⁺ + pyridine + 2 e⁻ (L = py, pyridine)", "ωB97M-V": 11.35, "PBE0-D3(BJ)": 11.15, "r²SCAN-D4": 11.11, "B2GP-PLYP-D3(BJ)": 11.41}, {"member": "e⁻ + NbCl5(NCMe) → NbCl5⁺ + MeCN + 2 e⁻ (L = NCMe, acetonitrile)", "ωB97M-V": 10.94, "PBE0-D3(BJ)": 10.78, "r²SCAN-D4": 10.75, "B2GP-PLYP-D3(BJ)": 10.97}, {"member": "e⁻ + NbCl5(OH2) → NbCl5⁺ + H2O + 2 e⁻ (L = OH2, aqua)", "ωB97M-V": 10.86, "PBE0-D3(BJ)": 10.63, "r²SCAN-D4": 10.64, "B2GP-PLYP-D3(BJ)": 10.78, "CCSD(T)": 10.87}, {"member": "e⁻ + NbCl5(OMe2) → NbCl5⁺ + Me2O + 2 e⁻ (L = OMe2, dimethyl ether)", "ωB97M-V": 10.99, "PBE0-D3(BJ)": 10.73, "r²SCAN-D4": 10.72, "B2GP-PLYP-D3(BJ)": 10.98}, {"member": "e⁻ + NbCl5(thf) → NbCl5⁺ + THF + 2 e⁻ (L = thf, tetrahydrofuran)", "ωB97M-V": 11.21, "PBE0-D3(BJ)": 10.96, "r²SCAN-D4": 10.95, "B2GP-PLYP-D3(BJ)": 11.23}, {"member": "e⁻ + NbCl5(SMe2) → NbCl5⁺ + Me2S + 2 e⁻ (L = SMe2, dimethyl sulfide)", "ωB97M-V": 11.06, "PBE0-D3(BJ)": 10.93, "r²SCAN-D4": 10.84, "B2GP-PLYP-D3(BJ)": 11.14}], "agreement": {"margin": 0.05, "all methods": {"on_each_member's_sign": {"agree": 14, "disagree": 0}, "on_each_pair's_order": {"agree": 79, "disagree": 1, "too_close_to_tell": 11}}, "PBE0-D3(BJ) against ωB97M-V": {"on_each_member's_sign": {"agree": 14, "disagree": 0}, "on_each_pair's_order": {"agree": 83, "disagree": 0, "too_close_to_tell": 8}, "mean_difference": -0.168, "mean_absolute_difference_as_percent_of_the_mean_size": 1.5, "mean_absolute_difference_in_changes_between_members_as_percent_of_their_mean_size": 19.7}, "r²SCAN-D4 against ωB97M-V": {"on_each_member's_sign": {"agree": 14, "disagree": 0}, "on_each_pair's_order": {"agree": 84, "disagree": 0, "too_close_to_tell": 7}, "mean_difference": -0.231, "mean_absolute_difference_as_percent_of_the_mean_size": 2.1, "mean_absolute_difference_in_changes_between_members_as_percent_of_their_mean_size": 12.0}, "B2GP-PLYP-D3(BJ) against ωB97M-V": {"on_each_member's_sign": {"agree": 14, "disagree": 0}, "on_each_pair's_order": {"agree": 83, "disagree": 1, "too_close_to_tell": 7}, "mean_difference": 0.035, "mean_absolute_difference_as_percent_of_the_mean_size": 0.5, "mean_absolute_difference_in_changes_between_members_as_percent_of_their_mean_size": 17.1}, "CCSD(T) against ωB97M-V": {"on_each_member's_sign": {"agree": 4, "disagree": 0}, "on_each_pair's_order": {"agree": 6, "disagree": 0}, "mean_difference": 0.04, "mean_absolute_difference_as_percent_of_the_mean_size": 0.4, "mean_absolute_difference_in_changes_between_members_as_percent_of_their_mean_size": 8.3}}}, {"quantity": "the threshold at 0 K of dissociative attachment, with the electron on what remains, in eV", "methods_and_checks": ["A threshold is the least energy that an electron has to bring for the parts at rest, with no barrier or resonance calculated, and a negative one means that the step gives out energy. Single points in PySCF, in a triple-zeta basis with diffuse functions (quadruple zeta for CCSD(T)), on ωB97X-D3(BJ) structures, with a shared spin–orbit shift and, unless the value is vertical, zero-point energy. A member may never have been made. Each ion has the lowest form that any start reached. Other isomers weren't searched for, and may lie lower. Thresholds of attachment aren't checked against measurements."], "members": [{"member": "e⁻ + NbCl5(C2H4) → NbCl5⁻ + C2H4 (L = C2H4, ethylene)", "ωB97M-V": -3.16, "PBE0-D3(BJ)": -2.9, "r²SCAN-D4": -2.73, "B2GP-PLYP-D3(BJ)": -2.77}, {"member": "e⁻ + NbCl5(CO) → NbCl5⁻ + CO (L = CO, carbonyl)", "note": "ωB97M-V lies 0.34 eV outside the other functionals' range for this value, so the main value is unsure. In smaller compounds of transition metals where it did so, CCSD(T) usually lay towards the others.", "ωB97M-V": -3.12, "PBE0-D3(BJ)": -2.77, "r²SCAN-D4": -2.58, "B2GP-PLYP-D3(BJ)": -2.69}, {"member": "e⁻ + NbCl5(PH3) → NbCl5⁻ + PH3 (L = PH3, phosphine)", "ωB97M-V": -2.88, "PBE0-D3(BJ)": -2.53, "r²SCAN-D4": -2.43, "B2GP-PLYP-D3(BJ)": -2.37, "CCSD(T)": -2.64}, {"member": "e⁻ + NbCl5(PMe3) → NbCl5⁻ + PMe3 (L = PMe3, trimethylphosphine)", "note": "ωB97M-V lies 0.34 eV outside the other functionals' range for this value, so the main value is unsure. In smaller compounds of transition metals where it did so, CCSD(T) usually lay towards the others.", "ωB97M-V": -2.1, "PBE0-D3(BJ)": -1.76, "r²SCAN-D4": -1.69, "B2GP-PLYP-D3(BJ)": -1.58}, {"member": "e⁻ + NbCl5(AsH3) → NbCl5⁻ + AsH3 (L = AsH3, arsine)", "ωB97M-V": -3.01, "PBE0-D3(BJ)": -2.68, "r²SCAN-D4": -2.6, "B2GP-PLYP-D3(BJ)": -2.48, "CCSD(T)": -2.79}, {"member": "e⁻ + NbCl5(NH3) → NbCl5⁻ + NH3 (L = NH3, ammine)", "ωB97M-V": -2.32, "PBE0-D3(BJ)": -2.09, "r²SCAN-D4": -1.91, "B2GP-PLYP-D3(BJ)": -1.97, "CCSD(T)": -2.12}, {"member": "e⁻ + NbCl5(NHMe2) → NbCl5⁻ + HNMe2 (L = NHMe2, dimethylamine)", "ωB97M-V": -2.19, "PBE0-D3(BJ)": -1.99, "r²SCAN-D4": -1.82, "B2GP-PLYP-D3(BJ)": -1.79}, {"member": "e⁻ + NbCl5(NMe3) → NbCl5⁻ + NMe3 (L = NMe3, trimethylamine)", "ωB97M-V": -2.45, "PBE0-D3(BJ)": -2.27, "r²SCAN-D4": -2.1, "B2GP-PLYP-D3(BJ)": -2.01}, {"member": "e⁻ + NbCl5(py) → NbCl5⁻ + pyridine (L = py, pyridine)", "ωB97M-V": -2.27, "PBE0-D3(BJ)": -2.04, "r²SCAN-D4": -1.86, "B2GP-PLYP-D3(BJ)": -1.81}, {"member": "e⁻ + NbCl5(NCMe) → NbCl5⁻ + MeCN (L = NCMe, acetonitrile)", "ωB97M-V": -2.67, "PBE0-D3(BJ)": -2.41, "r²SCAN-D4": -2.21, "B2GP-PLYP-D3(BJ)": -2.25}, {"member": "e⁻ + NbCl5(OH2) → NbCl5⁻ + H2O (L = OH2, aqua)", "ωB97M-V": -2.76, "PBE0-D3(BJ)": -2.56, "r²SCAN-D4": -2.32, "B2GP-PLYP-D3(BJ)": -2.44, "CCSD(T)": -2.58}, {"member": "e⁻ + NbCl5(OMe2) → NbCl5⁻ + Me2O (L = OMe2, dimethyl ether)", "ωB97M-V": -2.62, "PBE0-D3(BJ)": -2.46, "r²SCAN-D4": -2.24, "B2GP-PLYP-D3(BJ)": -2.24}, {"member": "e⁻ + NbCl5(thf) → NbCl5⁻ + THF (L = thf, tetrahydrofuran)", "ωB97M-V": -2.4, "PBE0-D3(BJ)": -2.23, "r²SCAN-D4": -2.02, "B2GP-PLYP-D3(BJ)": -1.99}, {"member": "e⁻ + NbCl5(SMe2) → NbCl5⁻ + Me2S (L = SMe2, dimethyl sulfide)", "ωB97M-V": -2.56, "PBE0-D3(BJ)": -2.26, "r²SCAN-D4": -2.13, "B2GP-PLYP-D3(BJ)": -2.08}], "agreement": {"margin": 0.05, "all methods": {"on_each_member's_sign": {"agree": 14, "disagree": 0}, "on_each_pair's_order": {"agree": 79, "disagree": 1, "too_close_to_tell": 11}}, "PBE0-D3(BJ) against ωB97M-V": {"on_each_member's_sign": {"agree": 14, "disagree": 0}, "on_each_pair's_order": {"agree": 83, "disagree": 0, "too_close_to_tell": 8}, "mean_difference": 0.254, "mean_absolute_difference_as_percent_of_the_mean_size": 9.8, "mean_absolute_difference_in_changes_between_members_as_percent_of_their_mean_size": 20.0}, "r²SCAN-D4 against ωB97M-V": {"on_each_member's_sign": {"agree": 14, "disagree": 0}, "on_each_pair's_order": {"agree": 84, "disagree": 0, "too_close_to_tell": 7}, "mean_difference": 0.419, "mean_absolute_difference_as_percent_of_the_mean_size": 16.1, "mean_absolute_difference_in_changes_between_members_as_percent_of_their_mean_size": 12.6}, "B2GP-PLYP-D3(BJ) against ωB97M-V": {"on_each_member's_sign": {"agree": 14, "disagree": 0}, "on_each_pair's_order": {"agree": 82, "disagree": 1, "too_close_to_tell": 8}, "mean_difference": 0.431, "mean_absolute_difference_as_percent_of_the_mean_size": 16.5, "mean_absolute_difference_in_changes_between_members_as_percent_of_their_mean_size": 18.3}, "CCSD(T) against ωB97M-V": {"on_each_member's_sign": {"agree": 4, "disagree": 0}, "on_each_pair's_order": {"agree": 6, "disagree": 0}, "mean_difference": 0.21, "mean_absolute_difference_as_percent_of_the_mean_size": 7.7, "mean_absolute_difference_in_changes_between_members_as_percent_of_their_mean_size": 9.1}}}]}